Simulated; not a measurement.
{"formula": "Hf4CP2N", "space_group": "P-3m1", "property": "electric field gradients and quadrupole couplings", "method": {"name": "r²SCAN", "program": "dft", "known_error": "In our tests on 74 crystals, 83 quadrupole couplings of various elements lay typically 10% from the measured ones, and within 25% four times in five, though small ones can be far off."}, "notes": ["The gradients are for atoms at rest. Vzz is the tensor's principal value of largest size. A coupling is the size of eQVzz/h, for the isotope's tabulated quadrupole moment Q (Stone, IAEA, INDC(NDS)-0833, 2021). A site's number counts its element's sites in the structure's order.", "Spin–orbit coupling is left out, which can move the gradients at and beside Hf. In our tests it moved some heavy elements' by next to nothing, and Bi's in Bi₂Se₃ by over half."], "caution": "Some of these results are doubtful; see the notes after them.", "structure": {"cell": {"a": 3.397, "c": 11.897}, "sites": [["Hf", "2d", "1/3", "2/3", 0.1046], ["Hf", "2d", "1/3", "2/3", 0.3979], ["C", "1a", 0, 0, 0], ["P", "2d", "1/3", "2/3", 0.7465], ["N", "1b", 0, 0, 0.5]], "relaxed_in": "r²SCAN", "starting_structure": "a calculated one from the Open Quantum Materials Database"}, "values": {"sites": {"Hf1": {"Vzz_1e21_V_per_m2": -2.95, "asymmetry": 0.0, "isotope": "177Hf", "quadrupole_coupling_size_MHz": 240, "highest_NQR_line_MHz": 51.5}, "Hf2": {"Vzz_1e21_V_per_m2": -3.84, "asymmetry": 0.0, "isotope": "177Hf", "quadrupole_coupling_size_MHz": 313, "highest_NQR_line_MHz": 67.0}, "C": {"Vzz_1e21_V_per_m2": 0.34, "asymmetry": 0.0}, "P": {"Vzz_1e21_V_per_m2": 0.19, "asymmetry": 0.0}, "N": {"Vzz_1e21_V_per_m2": -0.33, "asymmetry": 0.0, "Vzz_axis": "along c", "isotope": "14N", "quadrupole_coupling_size_MHz": 0.161, "highest_NQR_line_MHz": 0.121}}}, "ground_state": {"method": "r²SCAN", "program": "dft", "energy_above_hull_meV_per_atom": 97, "magnetic_order": "none"}, "notes_on_the_results": {"notes": ["At N, a coarser mesh of k-points changes the gradient by 5%.", "By Löwdin's projections, N's p orbital along the axis of Vzz holds 1.41 electrons, and the two across it 1.39 each on average. These counts move charge from anions to cations, so they compare only between sites with like neighbours, and to about 0.03 electron. In our tests an imbalance of under 0.2 electron followed the gradient poorly.", "At Hf1, Hf2, C and P, a coarser mesh of k-points may change the gradient by up to a quarter, or by 0.04 × 10²¹ V/m² where it is small."]}, "run_times": {"this_property": ["r²SCAN single point with electric field gradients, 2 runs (8 atoms): 15 s (1,800 k-points) and 17 s (4,032 k-points) on 16 vCPUs.", "r²SCAN single point (8 atoms, 972 k-points): 32 s on 4 vCPUs (Intel Xeon).", "Together these used 11 vCPU-minutes."]}}